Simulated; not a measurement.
{"material": "amorphous Si₅₆H₃₁N₁₃ at 2.288 g/cm³", "family": "covalent amorphous films", "design": {"base": "Si", "second": "H", "second_percent": 31, "third": "N", "third_percent": 13, "fourth": null, "fourth_percent": 0, "packing": 100}, "nominal_atomic_percent": {"H": 31.0, "N": 13.0, "Si": 56.0}, "method": "One cell of this glass, which learned potentials quenched from the melt and DFT then relaxed. One cell's values scatter about the glass's. Springs hindered gas molecules from forming while it was hot, and where there is Si they also hinder any O from bonding to C or H. The density is an input. So fast a quench leaves far more dangling bonds than a real film has, and the composition may really crystallise or unmix. VASP then calculated the cells in r²SCAN+rVV10 at one k-point, without spin. A cell counts as relaxed if no force is over 0.15 eV/Å. A learned potential proposes how the ions follow a strain or a field, and directions in which it slides are pinned. That can leave one cell's modulus a fifth too high. The moduli are Voigt's averages, an upper bound. Neighbours are counted within 0.4 Å of the sum of their covalent radii but not across four-membered rings, and their means are over the atoms other than hydrogen. The mean bond length averages each kind of bond's median, and leaves out bonds to hydrogen. The formation energy is from the elements' crystals and molecules, whose runs had their own cutoff and k-meshes, with no correction. The electrons' responses are plain r²SCAN's. The spectrum is of independent electrons on a finer mesh, with the empty bands raised by HSE06's shift. The index is at 633 nm, from ε∞ in a finite field, with that spectrum's dispersion. A defect's absorption can pull a cell's index below √ε∞.", "check_against_measurements": {"summary": "Against measurements on deposited films, at their measured densities, this method's mean error, and its root-mean-square error in a change, were: Young's modulus 15% high and 31% (9 cases, and 4 with no value); index 31% high and 76% (10 cases, and 7 with no value); dielectric constant κ 4% low and 23% (13 cases, and 1 with no value). Over amorphous materials of all sorts, they were 1% high and 2% for 50 bond lengths, and 1% high and 13% for 53 coordination numbers. The index did no better than predicting no change. No formation energy or thermal conductivity was compared.", "properties": {"Young's modulus": {"bar": "missed, with an error in a change of 31%, against a bar of 22% and 143% for predicting no change", "least_change_taken_as_resolved": "37%"}, "dielectric constant κ": {"bar": "missed, with an error in a change of 23%, against a bar of 15% and 40% for predicting no change", "least_change_taken_as_resolved": "27%"}, "mean bond length": {"bar": "missed, with an error in a change of 2.7% among films, against a bar of 2% and 22% for predicting no change", "least_change_taken_as_resolved": "4%"}, "mean coordination number": {"bar": "missed, with an error in a change of 13% (15% among films), against a bar of 10% and 69% for predicting no change", "least_change_taken_as_resolved": "17%"}}, "failed": {"refractive index": "an error in a change of 76%, against a bar of 3.5% and 18% for predicting no change"}}, "atoms_in_the_cell": {"H": 39, "N": 17, "Si": 71}, "density_g_per_cm3": 2.288, "youngs_modulus_gpa": 100.937, "mean_coordination": 3.807, "mean_bond_length_angstrom": 2.123, "formation_energy_ev_per_atom": -0.083, "pressure_gpa": 4.832, "bulk_modulus_gpa": 72.357, "shear_modulus_gpa": 39.817, "failures": [], "structure_from_the_learned_potential": {"cubic_cell_side_angstrom": 11.813, "positions_angstrom": {"H": [[8.973, 7.101, 4.984], [4.458, 0.501, 4.723], [2.887, 9.423, 2.803], [10.85, 6.07, 2.776], [0.858, 4.715, 11.395], [8.469, 5.379, 3.267], [3.224, 1.192, 0.415], [1.938, 0.494, 2.602], [2.468, 10.755, 0.683], [3.354, 7.243, 4.811], [11.239, 3.207, 0.443], [4.175, 11.369, 11.715], [0.143, 11.35, 7.721], [5.027, 8.002, 7.082], [11.783, 10.952, 5.138], [4.307, 0.896, 1.695], [8.577, 3.334, 9.131], [3.549, 1.8, 3.761], [6.83, 6.951, 10.484], [10.258, 4.237, 2.516], [10.464, 8.594, 6.167], [1.753, 3.583, 8.596], [11.496, 9.046, 4.528], [6.262, 8.92, 5.397], [7.03, 2.414, 9.941], [6.502, 4.212, 1.084], [5.017, 9.603, 2.918], [6.283, 4.755, 10.886], [6.698, 8.742, 9.383], [11.629, 10.807, 2.986], [11.361, 0.85, 2.124], [1.561, 5.167, 3.709], [8.022, 11.114, 2.646], [11.136, 9.182, 7.93], [0.871, 1.411, 8.114], [11.736, 3.655, 9.94], [3.121, 10.946, 4.05], [0.946, 4.269, 1.823], [5.4, 5.74, 8.632]], "N": [[8.217, 8.585, 7.326], [10.171, 1.197, 8.517], [5.532, 0.27, 9.689], [3.914, 3.499, 7.116], [11.584, 1.475, 6.056], [6.623, 3.707, 7.512], [9.659, 0.381, 4.203], [6.804, 11.498, 4.908], [6.215, 10.516, 7.482], [1.565, 3.608, 5.815], [8.661, 9.538, 4.568], [8.435, 10.78, 9.101], [9.579, 11.069, 6.6], [4.883, 1.198, 7.216], [7.549, 1.139, 7.786], [5.915, 2.513, 5.101], [9.303, 2.967, 6.718]], "Si": [[0.627, 4.569, 4.707], [1.103, 10.756, 0.094], [9.862, 8.585, 1.571], [6.779, 3.213, 2.142], [3.774, 5.387, 2.304], [6.01, 1.641, 10.677], [3.608, 8.984, 9.835], [0.648, 6.11, 0.039], [8.946, 0.124, 7.941], [3.89, 5.868, 4.582], [6.055, 0.311, 8.063], [0.196, 3.956, 8.51], [8.487, 6.915, 7.872], [4.938, 10.737, 10.616], [2.475, 2.4, 11.805], [10.582, 6.401, 1.353], [5.387, 2.765, 6.697], [2.488, 6.917, 1.115], [2.918, 4.607, 6.295], [4.062, 5.533, 9.949], [5.707, 1.174, 2.076], [6.1, 5.864, 5.2], [7.393, 6.426, 3.363], [0.853, 8.163, 4.721], [8.762, 8.974, 11.425], [6.97, 5.901, 11.533], [2.103, 9.182, 6.383], [1.304, 9.344, 10.079], [10.714, 0.061, 5.523], [4.233, 3.301, 10.584], [4.187, 7.332, 11.393], [9.027, 3.9, 5.278], [10.787, 2.337, 7.337], [6.1, 8.9, 2.162], [2.112, 1.738, 3.397], [3.272, 2.79, 8.589], [10.456, 1.197, 10.231], [1.739, 8.511, 2.591], [3.568, 10.653, 5.43], [10.218, 1.385, 2.91], [2.735, 6.067, 8.107], [7.355, 9.596, 8.391], [2.241, 3.566, 1.955], [6.642, 9.87, 0.159], [9.248, 9.383, 6.174], [0.578, 9.968, 7.986], [8.027, 2.798, 7.873], [9.497, 7.183, 10.03], [9.497, 6.089, 5.946], [8.206, 8.552, 3.214], [11.754, 6.397, 5.897], [1.448, 1.869, 5.623], [5.767, 6.594, 1.597], [8.991, 11.144, 10.71], [11.784, 9.842, 1.885], [8.285, 11.151, 4.096], [10.663, 3.474, 3.713], [0.472, 6.21, 8.148], [0.909, 0.967, 10.822], [3.671, 8.104, 7.692], [5.875, 10.287, 5.779], [8.643, 2.042, 1.392], [9.222, 5.37, 11.558], [7.26, 0.414, 0.467], [9.92, 3.084, 11.574], [0.006, 7.41, 10.053], [6.546, 5.487, 7.522], [6.851, 3.8, 4.401], [5.8, 0.964, 4.347], [2.059, 0.797, 8.764], [3.235, 0.629, 6.8]]}}, "structure_relaxed_by_dft": {"cubic_cell_side_angstrom": 11.813, "positions_angstrom": {"H": [[9.072, 7.054, 4.975], [4.48, 0.616, 4.959], [2.924, 9.461, 2.885], [10.836, 6.115, 2.812], [0.861, 4.751, 11.418], [8.494, 5.265, 3.287], [3.261, 1.064, 0.468], [1.812, 0.442, 2.552], [2.511, 10.734, 0.663], [3.364, 7.283, 4.771], [11.275, 3.236, 0.462], [4.192, 11.229, 11.773], [0.213, 11.466, 7.753], [4.96, 8.001, 7.014], [11.793, 10.944, 5.084], [4.34, 0.725, 1.732], [8.611, 3.277, 9.146], [3.586, 1.636, 3.641], [6.831, 7.047, 10.531], [10.335, 4.251, 2.514], [10.512, 8.605, 6.191], [0.592, 3.531, 9.72], [11.405, 9.004, 4.452], [6.287, 8.868, 5.444], [7.182, 2.34, 10.01], [6.352, 4.181, 1.083], [5.039, 9.53, 2.926], [6.28, 4.778, 10.777], [6.721, 8.759, 9.398], [11.707, 10.855, 2.974], [11.258, 0.816, 2.017], [1.559, 5.18, 3.641], [8.015, 11.064, 2.625], [11.096, 9.291, 7.952], [0.916, 1.852, 8.036], [10.267, 4.453, 9.186], [3.206, 11.017, 4.103], [0.934, 4.162, 1.761], [5.445, 5.886, 8.32]], "N": [[8.237, 8.594, 7.319], [10.214, 1.202, 8.479], [5.585, 0.244, 9.773], [4.058, 3.543, 7.038], [11.609, 1.482, 6.002], [6.713, 3.748, 7.503], [9.639, 0.387, 4.16], [6.791, 11.438, 4.896], [6.212, 10.538, 7.49], [1.67, 3.57, 5.744], [8.685, 9.508, 4.555], [8.454, 10.794, 9.05], [9.6, 11.077, 6.552], [4.858, 1.331, 7.429], [7.558, 1.145, 7.781], [6.086, 2.453, 5.11], [9.304, 2.9, 6.653]], "Si": [[0.694, 4.549, 4.68], [1.143, 10.77, 0.074], [9.901, 8.631, 1.573], [6.718, 3.173, 2.106], [3.774, 5.328, 2.322], [6.161, 1.594, 10.777], [3.611, 8.995, 9.797], [0.657, 6.151, 0.056], [8.976, 0.13, 7.899], [3.886, 5.894, 4.577], [6.09, 0.309, 8.149], [11.597, 4.109, 8.608], [8.531, 6.923, 7.876], [5.01, 10.664, 10.674], [2.59, 2.301, 11.801], [10.589, 6.435, 1.38], [5.527, 2.814, 6.647], [2.514, 6.908, 1.153], [2.967, 4.594, 6.295], [3.74, 5.4, 10.204], [5.726, 1.083, 2.1], [6.123, 5.861, 5.147], [7.457, 6.356, 3.329], [0.799, 8.172, 4.689], [8.845, 9.044, 11.407], [6.915, 5.92, 11.505], [2.035, 9.175, 6.39], [1.32, 9.38, 10.053], [10.724, 0.07, 5.461], [4.35, 3.204, 10.588], [4.135, 7.321, 11.361], [9.073, 3.91, 5.256], [10.815, 2.354, 7.295], [6.09, 8.786, 2.17], [2.131, 1.658, 3.346], [3.763, 2.542, 8.464], [10.475, 1.237, 10.21], [1.797, 8.537, 2.611], [3.592, 10.602, 5.476], [10.178, 1.403, 2.858], [2.848, 5.96, 8.145], [7.374, 9.608, 8.389], [2.254, 3.51, 1.925], [6.721, 9.814, 0.23], [9.278, 9.372, 6.161], [0.558, 10.05, 7.994], [8.078, 2.792, 7.863], [9.522, 7.195, 10.057], [9.585, 6.076, 5.976], [8.23, 8.507, 3.202], [0.03, 6.376, 5.901], [1.48, 1.85, 5.576], [5.787, 6.48, 1.656], [8.96, 11.239, 10.675], [0.025, 9.87, 1.883], [8.283, 11.121, 4.075], [10.717, 3.457, 3.696], [0.615, 6.206, 8.145], [0.942, 0.985, 10.792], [3.623, 8.055, 7.675], [5.89, 10.24, 5.8], [8.61, 2.071, 1.336], [9.178, 5.399, 11.635], [7.313, 0.291, 0.553], [9.951, 3.137, 11.582], [0.037, 7.425, 10.019], [6.61, 5.522, 7.452], [6.916, 3.794, 4.351], [5.794, 0.932, 4.366], [1.982, 1.048, 8.689], [3.202, 0.585, 6.811]]}}, "run_times": ["melt and quenches on learned NEPs in LAMMPS, and an anneal on PET-MAD-S 1.6, 6 runs (127 to 128 atoms): 4,042 to 6,439 s each on 4 vCPUs (AMD EPYC, Intel Xeon).", "r²SCAN+rVV10 relaxation in VASP, 6 runs (127 to 128 atoms): 696 to 1,793 s each on 16 vCPUs (AMD EPYC, Intel Xeon).", "r²SCAN response to a field in VASP, 3 runs (127 to 128 atoms): 939 to 2,544 s each on 16 vCPUs (AMD EPYC, Intel Xeon).", "r²SCAN+rVV10 force constants in VASP, 3 runs (127 to 128 atoms): 529 to 1,428 s each on 16 vCPUs (AMD EPYC, Intel Xeon).", "r²SCAN+rVV10 elastic constants in VASP, 6 runs (127 to 128 atoms): 865 to 1,863 s each on 16 vCPUs (AMD EPYC, Intel Xeon).", "HSE06 levels in VASP, 4 runs (127 to 128 atoms): 108 to 167 s each on 16 vCPUs (AMD EPYC, Intel Xeon).", "r²SCAN optical spectrum in VASP, 4 runs (127 to 128 atoms): 524 to 692 s each on 16 vCPUs (AMD EPYC, Intel Xeon).", "r²SCAN response to a field in VASP, with no result: 102 s on 16 vCPUs (AMD EPYC)."]}